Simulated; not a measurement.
{"material": "amorphous SiO₂/largely crystalline HfO₂ with an oxide layer of 75% Mo and 25% Ba", "family": "dipole layers between amorphous silica and largely crystalline hafnia", "design": {"dopant": "Mo", "codopant": "Ba", "share": 25}, "added_cations_1e14_per_cm2": {"Ba": 1.81, "Mo": 5.44}, "method": "Learned potentials made this structure. NEP89 quenched the two films, and PET-MAD relaxed them, and then, with every mass set to 25 u, melted the middle of the stack at 5000 K, held it at 3200 K for 4.5 ps, cooled it to 1400 K in 9 ps and then to 100 K, and relaxed it. r²SCAN at 500 eV (PAW, Γ point, dipole correction) then relaxed it for up to 12 steps, towards 0.12 eV/Å. Atoms tagged 0 stayed where the potentials put them, and those tagged 2 moved as one body. The undoped stacks' and crystalline oxides' values were calculated beforehand in the DFT code, with the same PAW files. A threshold shift is the vacuum step of a blank, which is the same stack with a layer of HfO₂, less this stack's.", "check_against_measurements": "This method missed its check: for six elements, differences between mean shifts were 0.32 V off, where 0.25 was allowed and predicting no change gives 0.44. That supports a large change's direction, and not its size. The other quantities are unchecked. No measured shift was compared for Ba. No measured shift was compared for Mo.", "limits": "There is no silicon channel, gate metal or fixed charge, and the layer was put at the interface by hand. The potentials have no explicit long-range electrostatics. PET-MAD's energies favour large dipoles more than r²SCAN's do, so it probably exaggerates differences between layers. The slab's free faces can set its gap. The melt's height is fixed by an assumed volume for each oxide, which the added thickness mostly repeats.", "note": "This is one small glass. Its step scatters from glass to glass by 0.6 to 1.2 V, depending on the layer, so only the mean of many is a prediction. A state's shares are as the DFT code divides it among the atoms, and another division would give other shares.", "zero_of_the_shifts": "The blank only adds HfO₂ to HfO₂, which should shift nothing, yet its vacuum step lies 0.26 ± 0.05 V from that of the stack with no layer, for an unknown cause. So the zero of these shifts is unsure by about that much, and those from the blank were mostly more negative than the measured ones.", "threshold_shift_of_all_cells_V": {"mean": -0.727, "standard_error": 0.089, "cells": 125, "mean_from_the_stack_with_no_layer": -0.458}, "r2SCAN": {"vacuum_step_hafnia_less_silica_eV": -1.114, "slab_gap_eV": 2.47, "highest_filled_state_shares": {"O": 0.94, "Si": 0.05, "Hf": 0.0, "Mo": 0.0, "Ba": 0.01}, "lowest_empty_state_shares": {"O": 0.39, "Si": 0.0, "Hf": 0.02, "Mo": 0.58, "Ba": 0.0}, "threshold_shift_V": -0.162, "largest_force_left_eV_per_angstrom": 1.083, "dopants": {"Ba": {"effective_coordination_number": 4.72, "oxygen_bond_angstrom": 2.625, "share_of_its_oxygens_on_Si": 0.2, "share_of_its_oxygens_on_Hf": 0.3}, "Mo": {"effective_coordination_number": 3.88, "oxygen_bond_angstrom": 1.777, "share_of_its_oxygens_on_Si": 0.12, "share_of_its_oxygens_on_Hf": 0.38}}, "Si_O_Si_bridges": 46, "oxygens_on_one_Si": 4, "O_O_bonds": 0}, "structure_from_the_learned_potentials": {"cell_angstrom": [10.5, 10.5, 31.0], "elements": "O O O O O O Si O Si Si Si O O O O O Si Si Si O O O O O O Si Si Si O O O Si O O O O Si O O O O Si O O O O Si Si O O Si Si O O Si O O O O O Si Si Si Si O O O Si O O O Si O O Hf O O Hf Hf Hf O O O Hf O O O O Hf O O O Hf O O Hf O O O O Hf O Hf O O Hf O O O O O O Hf Hf Hf O Hf Hf O O O Hf Hf O Hf O O O Hf O Hf O O O O O O O O Hf Hf O O Hf Mo O O O O Mo O O O O O O O Ba O O O Mo O O Mo O Ba Mo O Mo O O", "tags": "0100011001001011101011011001110111101000011011110111000011000001101010102222111211211221221221212221112212222111221111111222111212112121212222111111111111111111111111111111", "positions_angstrom": [[2.609, 7.785, 8.462], [6.1, 5.47, 11.947], [5.663, 5.964, 8.679], [4.306, 8.141, 6.514], [8.296, 1.01, 6.35], [7.029, 8.052, 12.142], [9.499, 0.712, 12.52], [8.242, 5.737, 7.674], [5.286, 4.387, 8.613], [8.989, 3.593, 11.609], [10.488, 8.053, 6.628], [6.395, 3.799, 7.603], [1.285, 4.614, 10.412], [2.153, 3.563, 5.894], [5.267, 3.828, 10.093], [1.361, 9.864, 9.408], [2.212, 4.514, 11.741], [8.825, 5.439, 6.188], [1.336, 8.271, 9.253], [3.838, 4.085, 7.951], [4.491, 1.22, 10.278], [3.224, 5.8, 11.753], [0.274, 1.742, 6.184], [7.434, 3.226, 11.417], [5.52, 9.936, 12.984], [6.728, 1.001, 6.681], [0.624, 3.317, 6.428], [3.936, 9.849, 13.259], [7.479, 6.845, 10.057], [10.134, 0.143, 11.115], [6.477, 1.127, 8.308], [5.585, 0.344, 9.442], [2.846, 3.051, 11.587], [6.576, 10.16, 10.528], [5.188, 2.767, 12.39], [6.797, 8.0, 7.698], [0.534, 3.446, 9.555], [1.538, 8.068, 6.11], [9.853, 0.628, 8.378], [2.889, 5.972, 6.438], [6.051, 10.086, 6.257], [3.29, 7.388, 11.431], [1.129, 1.946, 9.811], [4.785, 4.361, 5.534], [3.347, 0.707, 12.581], [9.256, 4.996, 12.243], [3.984, 1.913, 11.692], [0.318, 0.558, 9.689], [9.567, 6.902, 5.89], [9.517, 3.434, 10.061], [6.795, 9.67, 12.054], [6.306, 6.917, 11.222], [9.976, 4.324, 5.858], [4.895, 9.647, 8.578], [7.15, 6.618, 8.491], [6.222, 2.207, 5.697], [3.258, 8.489, 12.64], [1.768, 7.664, 10.734], [7.487, 4.775, 5.425], [0.604, 3.731, 7.982], [3.409, 4.463, 6.417], [5.507, 8.925, 7.26], [6.265, 3.812, 5.983], [6.005, 3.883, 11.537], [4.813, 7.527, 10.822], [0.049, 7.833, 8.28], [8.095, 9.738, 16.403], [2.859, 7.511, 6.878], [9.568, 2.309, 12.463], [9.984, 9.557, 6.279], [8.072, 10.441, 12.621], [9.77, 0.587, 6.771], [8.786, 3.602, 23.561], [1.793, 8.852, 23.568], [7.036, 10.266, 24.047], [3.536, 1.206, 25.575], [10.385, 2.362, 21.294], [3.594, 0.462, 19.939], [1.584, 3.288, 21.482], [5.288, 2.353, 25.149], [0.038, 4.887, 21.882], [0.003, 10.006, 21.965], [3.542, 8.898, 25.526], [7.006, 0.952, 20.202], [7.295, 7.582, 21.567], [1.789, 6.131, 23.759], [7.039, 6.457, 25.571], [7.091, 2.271, 21.818], [7.038, 5.016, 24.045], [1.789, 3.603, 23.564], [8.747, 5.25, 19.929], [5.291, 3.6, 23.562], [3.538, 10.265, 24.05], [3.819, 6.16, 18.139], [8.788, 8.85, 23.565], [6.869, 6.12, 20.247], [0.04, 6.457, 25.573], [5.287, 0.879, 23.761], [7.038, 1.208, 25.571], [6.704, 7.673, 18.923], [0.228, 5.964, 20.081], [5.244, 1.925, 20.032], [8.787, 2.354, 25.146], [3.54, 3.648, 25.52], [3.595, 4.545, 21.841], [1.79, 7.602, 25.151], [1.789, 0.88, 23.76], [0.038, 1.208, 25.573], [3.54, 6.455, 25.571], [5.345, 9.862, 19.906], [5.453, 4.654, 19.802], [3.568, 9.697, 21.844], [0.038, 10.267, 24.049], [3.539, 5.016, 24.045], [8.811, 8.981, 21.426], [0.657, 6.969, 15.315], [5.379, 3.396, 21.432], [3.515, 5.682, 20.029], [6.964, 4.802, 21.89], [7.986, 1.518, 15.035], [1.731, 4.522, 19.838], [5.289, 7.603, 25.147], [1.788, 2.353, 25.149], [0.038, 8.898, 25.524], [5.456, 8.703, 21.5], [1.95, 9.849, 19.792], [7.054, 10.128, 21.92], [8.788, 0.877, 23.758], [1.597, 8.826, 21.365], [5.287, 8.851, 23.562], [4.353, 7.24, 16.68], [2.104, 6.975, 20.675], [5.289, 6.128, 23.756], [8.162, 7.242, 14.502], [7.036, 8.899, 25.521], [2.941, 1.929, 21.108], [7.038, 3.65, 25.523], [6.747, 0.5, 18.097], [0.035, 3.65, 25.52], [0.038, 5.018, 24.046], [8.789, 7.603, 25.15], [8.789, 6.13, 23.759], [4.882, 6.949, 20.853], [8.738, 3.459, 21.274], [3.646, 0.821, 16.114], [3.853, 3.881, 14.551], [3.505, 0.619, 17.9], [0.094, 9.428, 16.505], [3.463, 6.534, 15.044], [0.872, 7.894, 16.782], [8.219, 9.699, 19.602], [2.315, 1.709, 15.596], [1.48, 4.741, 13.192], [10.235, 7.687, 20.956], [0.454, 6.888, 18.237], [3.71, 9.849, 14.863], [9.922, 1.536, 16.775], [10.03, 7.131, 12.792], [1.8, 4.482, 16.23], [2.596, 8.328, 16.935], [5.05, 1.786, 15.886], [7.867, 6.45, 16.015], [10.194, 0.229, 13.937], [8.638, 4.901, 16.12], [2.565, 4.941, 14.796], [8.471, 7.525, 17.295], [7.081, 3.017, 17.165], [7.105, 9.238, 17.918], [5.587, 8.884, 16.98], [9.248, 0.509, 15.617], [8.137, 2.486, 19.565], [6.087, 6.15, 16.275]]}, "structure_after_r2SCAN": {"cell_angstrom": [10.5, 10.5, 31.0], "elements": "O O O O O O Si O Si Si Si O O O O O Si Si Si O O O O O O Si Si Si O O O Si O O O O Si O O O O Si O O O O Si Si O O Si Si O O Si O O O O O Si Si Si Si O O O Si O O O Si O O Hf O O Hf Hf Hf O O O Hf O O O O Hf O O O Hf O O Hf O O O O Hf O Hf O O Hf O O O O O O Hf Hf Hf O Hf Hf O O O Hf Hf O Hf O O O Hf O Hf O O O O O O O O Hf Hf O O Hf Mo O O O O Mo O O O O O O O Ba O O O Mo O O Mo O Ba Mo O Mo O O", "tags": "0100011001001011101011011001110111101000011011110111000011000001101010102222111211211221221221212221112212222111221111111222111212112121212222111111111111111111111111111111", "positions_angstrom": [[2.609, 7.785, 8.462], [6.126, 5.446, 11.942], [5.663, 5.964, 8.679], [4.306, 8.141, 6.514], [8.296, 1.01, 6.35], [7.05, 8.046, 12.18], [9.442, 0.711, 12.538], [8.242, 5.737, 7.674], [5.286, 4.387, 8.613], [8.981, 3.557, 11.591], [10.488, 8.053, 6.628], [6.395, 3.799, 7.603], [1.277, 4.584, 10.387], [2.153, 3.563, 5.894], [5.274, 3.822, 10.084], [1.324, 9.824, 9.473], [2.198, 4.505, 11.721], [8.825, 5.439, 6.188], [1.327, 8.239, 9.266], [3.838, 4.085, 7.951], [4.461, 1.249, 10.208], [3.274, 5.74, 11.671], [0.274, 1.742, 6.184], [7.428, 3.189, 11.398], [5.46, 9.856, 13.052], [6.728, 1.001, 6.681], [0.624, 3.317, 6.428], [3.856, 9.8, 13.214], [7.48, 6.854, 10.055], [10.04, 0.167, 11.105], [6.477, 1.127, 8.308], [5.575, 0.348, 9.443], [2.816, 3.031, 11.587], [6.507, 10.158, 10.579], [5.188, 2.712, 12.346], [6.797, 8.0, 7.698], [0.538, 3.403, 9.55], [1.538, 8.068, 6.11], [9.853, 0.628, 8.378], [2.889, 5.972, 6.438], [6.051, 10.086, 6.257], [3.302, 7.334, 11.398], [1.149, 1.907, 9.791], [4.785, 4.361, 5.534], [3.331, 0.646, 12.468], [9.244, 4.985, 12.152], [3.958, 1.9, 11.644], [0.293, 0.541, 9.706], [9.567, 6.902, 5.89], [9.521, 3.33, 10.054], [6.743, 9.66, 12.106], [6.329, 6.908, 11.246], [9.976, 4.324, 5.858], [4.895, 9.647, 8.578], [7.15, 6.618, 8.491], [6.222, 2.207, 5.697], [3.212, 8.425, 12.606], [1.767, 7.585, 10.715], [7.487, 4.775, 5.425], [0.604, 3.731, 7.982], [3.409, 4.463, 6.417], [5.507, 8.925, 7.26], [6.265, 3.812, 5.983], [6.006, 3.857, 11.53], [4.84, 7.518, 10.833], [0.049, 7.833, 8.28], [8.267, 9.644, 16.465], [2.859, 7.511, 6.878], [9.54, 2.311, 12.514], [9.984, 9.557, 6.279], [7.98, 10.506, 12.675], [9.77, 0.587, 6.771], [8.213, 3.39, 23.293], [1.22, 8.642, 23.3], [6.464, 10.055, 23.778], [2.964, 0.996, 25.307], [9.863, 2.184, 21.112], [3.06, 0.322, 19.662], [1.046, 3.122, 21.226], [4.715, 2.142, 24.881], [-0.493, 4.714, 21.581], [-0.561, 9.79, 21.693], [2.969, 8.687, 25.258], [6.455, 0.71, 19.917], [6.73, 7.386, 21.197], [1.217, 5.92, 23.49], [6.466, 6.246, 25.302], [6.474, 2.057, 21.505], [6.465, 4.805, 23.777], [1.216, 3.392, 23.296], [8.18, 5.042, 19.633], [4.718, 3.388, 23.294], [2.965, 10.054, 23.782], [3.525, 5.854, 18.002], [8.215, 8.639, 23.296], [6.268, 5.878, 19.982], [-0.533, 6.246, 25.305], [4.714, 0.668, 23.493], [6.466, 0.997, 25.303], [5.875, 7.432, 18.42], [-0.318, 5.765, 19.766], [4.754, 1.717, 19.604], [8.214, 2.143, 24.878], [2.967, 3.437, 25.252], [3.009, 4.387, 21.618], [1.218, 7.391, 24.882], [1.216, 0.669, 23.492], [-0.535, 0.997, 25.305], [2.967, 6.244, 25.303], [4.738, 9.691, 19.655], [4.88, 4.38, 19.633], [2.995, 9.524, 21.598], [-0.534, 10.056, 23.781], [2.966, 4.805, 23.776], [8.262, 8.738, 21.184], [1.115, 6.781, 15.155], [4.688, 3.077, 21.15], [2.947, 5.49, 19.818], [6.442, 4.611, 21.627], [8.206, 1.547, 15.298], [1.178, 4.319, 19.572], [4.716, 7.392, 24.878], [1.216, 2.142, 24.88], [-0.535, 8.688, 25.256], [4.878, 8.518, 21.234], [1.437, 9.671, 19.518], [6.491, 9.915, 21.644], [8.215, 0.666, 23.49], [1.047, 8.647, 21.09], [4.714, 8.64, 23.294], [4.553, 6.96, 16.837], [1.539, 6.78, 20.478], [4.716, 5.917, 23.488], [8.31, 6.745, 14.668], [6.463, 8.688, 25.253], [2.635, 1.872, 20.927], [6.466, 3.439, 25.254], [6.274, 0.193, 17.76], [-0.537, 3.439, 25.252], [-0.535, 4.807, 23.778], [8.216, 7.392, 24.881], [8.216, 5.918, 23.491], [4.339, 6.752, 20.601], [8.159, 3.253, 21.019], [3.204, 0.864, 15.901], [3.717, 3.781, 14.242], [2.845, 0.655, 17.663], [0.276, 9.144, 16.234], [3.727, 6.315, 15.153], [1.143, 7.7, 16.668], [7.656, 9.408, 19.359], [1.977, 1.755, 15.168], [1.453, 4.838, 13.134], [9.674, 7.509, 20.563], [0.388, 6.688, 17.959], [3.439, 9.842, 14.776], [10.311, 1.215, 16.847], [10.096, 7.031, 12.899], [1.884, 4.285, 16.164], [2.825, 8.196, 17.015], [4.657, 1.778, 15.788], [7.9, 6.091, 16.215], [10.186, 0.155, 13.895], [8.797, 4.659, 16.539], [2.584, 4.919, 14.76], [8.263, 7.33, 17.44], [6.659, 2.89, 17.034], [6.87, 9.032, 17.556], [5.783, 8.595, 16.211], [9.43, 0.409, 15.683], [7.693, 2.184, 19.334], [6.147, 5.583, 16.402]]}, "run_times": ["melt and quench of 2 cells with the learned potential PET-MAD, 64 runs (172 atoms): 2,215 to 5,011 s each on 4 vCPUs (AMD EPYC, Intel Xeon).", "r²SCAN relaxation, 128 runs (172 atoms): 112 to 2,247 s each on 16 vCPUs (AMD EPYC, Intel Xeon).", "HSE06 single point, 4 runs (172 atoms): 556 to 752 s each on 16 vCPUs (AMD EPYC, Intel Xeon)."]}